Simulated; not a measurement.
{"formula": "Sc2I2Br", "space_group": "C2/m", "property": "orbital make-up of the electronic states", "method": {"name": "r²SCAN+rVV10, with Löwdin's projections of the states", "program": "our DFT code", "known_error": "In our tests on 61 crystals, our DFT code and VASP agreed within 0.05 eV on a centre and 1 point on a share nine times in ten, but another choice of orbitals often changes a share by 10 to 60% of itself, and typically moves a centre by 0.1 eV, or by 0.3 for an early metal's d and 0.7 for a metal's p."}, "notes": ["Our DFT code projects the states on free atoms' orbitals, made orthogonal by Löwdin's method, and our own script averages over energy, so counts and shares are approximate.", "A shell's centre is the mean energy of the middle 80% of its filled states, over all its element's atoms, and its marks are the means around their 10% and 90% points. Its count includes its share of the bonds, so a formally empty shell has one too.", "Energies are from the valence-band top, and states are counted down to −17 eV. A shell may have gaps between its marks, so its centre is a mean and needn't be a level. Weight in a distant band can pull a mark far out, and the centre too.", "The shares of the highest filled and the lowest empty state are means over any states that are degenerate with them. Those within 0.3 eV can differ, since a flatter band nearby can outweigh that state.", "The rest of the states lies in shells that aren't named, such as most elements' outer s, or in no orbital, as between the atoms. Most metals' empty p shells aren't projected on, so their neighbours' counts and shares take in part of that weight.", "The d shell of Sc is wide enough to take in part of the neighbours' states, so its weight in the filled states can be too high.", "These states are calculated without spin–orbit coupling, which would split Br 4p and I 5p."], "caution": "The crystal's structure or ground state is in some doubt; see the notes after the results.", "values": {"filled_shells": {"Sc 3d": {"electrons_per_atom": 1.8, "centre_eV": -1.85, "lower_mark_eV": -5.8, "upper_mark_eV": -0.2}, "I 5p": {"electrons_per_atom": 5.3, "centre_eV": -3.68, "lower_mark_eV": -5.3, "upper_mark_eV": -2.5}, "Br 4p": {"electrons_per_atom": 5.4, "centre_eV": -5.05, "lower_mark_eV": -5.8, "upper_mark_eV": -3.8}}, "shares_within_0.3_eV_of_the_valence_band_top_percent": {"Sc 3d": 83, "I 5p": 6, "Br 4p": 1, "the rest": 10}, "shares_within_0.3_eV_of_the_conduction_band_bottom_percent": {"Sc 3d": 85, "I 5p": 5, "Br 4p": 2, "the rest": 7}, "shares_of_the_highest_filled_state_percent": {"Sc 3d": 86, "I 5p": 8, "Br 4p": 2, "the rest": 4}, "shares_of_the_lowest_empty_state_percent": {"Sc 3d": 84, "I 5p": 6, "Br 4p": 2, "the rest": 8}}, "structure": {"cell": {"a": 17.588, "b": 3.798, "c": 10.221, "beta": 109.08}, "sites": [["Sc", "4i", 0.0677, 0, 0.2382], ["Sc", "4i", 0.4212, 0, 0.0287], ["I", "4i", 0.2038, 0, 0.1435], ["I", "4i", 0.3724, 0, 0.543], ["Br", "4i", 0.0839, 0, 0.7733]], "relaxed_in": "r²SCAN+rVV10", "starting_structure": "a calculated one from the Open Quantum Materials Database"}, "ground_state": {"method": "r²SCAN+rVV10", "program": "our DFT code", "energy_above_hull_meV_per_atom": 1, "magnetic_order": "none"}, "notes_on_the_results": {"notes": ["The remaining notes are on the crystal's structure and ground state.", "At its size, the gap in r²SCAN+rVV10 is typically 20 to 40% too narrow, by our tests, and can be under half the real one."]}, "run_times": {"this_property": ["Our DFT code, r²SCAN+rVV10 single point with density of states (10 atoms, 192 k-points, 1,350-point k-mesh for the density of states): 56 s on 16 vCPUs (Intel Xeon)."]}}